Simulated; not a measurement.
{"formula": "TaMo4", "space_group": "I4/mmm", "property": "electric field gradients and quadrupole couplings", "method": {"name": "r²SCAN", "program": "dft", "known_error": "In our tests on 74 crystals, 83 quadrupole couplings of various elements lay typically 10% from the measured ones, and within 25% four times in five, though small ones can be far off."}, "notes": ["The gradients are for atoms at rest. Vzz is the tensor's principal value of largest size. A coupling is the size of eQVzz/h, for the isotope's tabulated quadrupole moment Q (Stone, IAEA, INDC(NDS)-0833, 2021). A site's number counts its element's sites in the structure's order.", "Spin–orbit coupling is left out, which can move the gradients at and beside Ta. In our tests it moved some heavy elements' by next to nothing, and Bi's in Bi₂Se₃ by over half."], "caution": "Some of these results are doubtful; see the notes after them.", "values": {"sites": {"Ta": {"Vzz_1e21_V_per_m2": 3.42, "asymmetry": 0.0, "isotope": "181Ta", "quadrupole_coupling_size_MHz": 262, "highest_NQR_line_MHz": 56.2}, "Mo1": {"Vzz_1e21_V_per_m2": -1.66, "asymmetry": 0.0, "Vzz_axis": "along c", "isotope": "95Mo", "quadrupole_coupling_size_MHz": 0.881, "highest_NQR_line_MHz": 0.264}, "Mo2": {"Vzz_1e21_V_per_m2": 1.14, "asymmetry": 0.0, "Vzz_axis": "along c", "isotope": "95Mo", "quadrupole_coupling_size_MHz": 0.608, "highest_NQR_line_MHz": 0.183}}}, "structure": {"cell": {"a": 3.172, "c": 15.969}, "sites": [["Ta", "2a", 0, 0, 0], ["Mo", "4e", 0, 0, 0.1994], ["Mo", "4e", 0, 0, 0.3963]], "relaxed_in": "r²SCAN", "starting_structure": "a calculated one from the Alexandria database"}, "ground_state": {"method": "r²SCAN", "program": "dft", "energy_above_hull_meV_per_atom": 0, "magnetic_order": "none"}, "notes_on_the_results": {"notes": ["By Löwdin's projections, Mo1's d orbitals hold 5.21 electrons, and dxy + dx²−y² − (dxz + dyz)/2 − dz² is 0.00, with z along the axis of Vzz; Mo2's d orbitals hold 5.32 electrons, and dxy + dx²−y² − (dxz + dyz)/2 − dz² is −0.02, with z along the axis of Vzz. These counts move charge from anions to cations, so they compare only between sites with like neighbours, and to about 0.03 electron. A positive imbalance makes Vzz more positive, but uneven p orbitals, which aren't counted, often outweigh it.", "At Ta, a coarser mesh of k-points may change the gradient by up to a quarter, or by 0.04 × 10²¹ V/m² where it is small."]}, "run_times": {"this_property": ["r²SCAN single point with electric field gradients, 2 runs (5 atoms): 12 s (2,304 k-points) and 20 s (5,400 k-points) on 4 vCPUs (AMD EPYC).", "r²SCAN single point (5 atoms, 1,024 k-points): 11 s on 4 vCPUs (AMD EPYC).", "Together these used 2.9 vCPU-minutes."]}}